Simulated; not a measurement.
{"formula": "WFeB2", "space_group": "Amm2", "property": "magnetocrystalline anisotropy and orbital moments", "method": {"name": "r²SCAN with spin–orbit coupling, in the projected form, by second variation, summed by tetrahedra", "program": "dft", "known_error": "On 20 ferromagnetic metals in our tests, given their measured structures and orders, it had the measured easy direction for 16 and the anisotropy constant within a factor of two for 10, but another order can reverse its sign. r²SCAN has no unique form for spins that can tilt. On 60 random magnets with small cells, in the DFT code but with smearing, older PAW data and coarser k-meshes, the spin–orbit part in its multicollinear form, which we trust less, differed from the projected form's by a median of 21%, and had the other sign for 6. In the projected form, second variation came within 10% of self-consistent runs for 56 of the 58 of those that had both."}, "notes": ["The anisotropy field is 2K/M, the magnetic hardness is √(K/μ₀M²), and the bound on the energy product is for a coercivity as large as that field.", "With so heavy an element, second variation can be a third off a self-consistent result.", "The anisotropy is for 0 K, and includes the dipolar energy. We haven't tested the orbital moments against measurements.", "An element's sites are numbered as they come in the structure.", "The remaining notes are on the crystal's structure and ground state.", "r²SCAN puts the magnetic metals Cr, Fe and Co too low in energy beside many of their compounds, so one that has been made can seem unstable, most of all where that element is among its competing phases.", "r²SCAN can give a metal moments that are too large, or that the real one lacks, and can choose the wrong order."], "caution": "The crystal's structure or ground state is in some doubt; see the notes after the results.", "structure": {"cell": {"a": 3.023, "b": 3.099, "c": 8.01}, "sites": [["W", "2a", 0, 0, 0], ["Fe", "2b", 0.5, 0, 0.2874], ["B", "2a", 0, 0, 0.715], ["B", "2b", 0.5, 0, 0.5864]], "relaxed_in": "r²SCAN", "starting_structure": "a calculated one from the Alexandria database"}, "values": {"anisotropy_constant_MJ_per_m3": 7.01, "anisotropy_energy_meV_per_magnetic_atom": 1.6, "easy_axis": "b", "hard_axis": "c", "direction_is_clear_of_the_k_point_error": true, "anisotropy_field_T": 26, "magnetic_hardness_parameter": 4.3, "bound_on_the_energy_product_kJ_per_m3": 95, "spin_magnetisation_T": 0.69, "orbital_moments_μB": {"spins along b": {"W": -0.016, "Fe": 0.091, "B1": 0.003}, "spins along a": {"W": -0.008, "Fe": 0.082, "B1": 0.001}}}, "ground_state": {"method": "r²SCAN", "program": "dft", "energy_above_hull_meV_per_atom": 59, "magnetic_order": "ferromagnetic", "kind_of_order_is_decided_in_this_method": false}, "notes_on_the_results": {"notes": ["Spin–orbit coupling is added to the collinear state by second variation. In r²SCAN the spin moments within atomic spheres are W 0.09, Fe 2.16 μB.", "The easiest direction is b. Spins along a cost 1.64 meV per magnetic atom more, and along c, the hardest, 1.79. The barrier between the first two is K = 7.01 MJ/m³, to within about 0.25 from the k-points and how they are summed.", "In meV per magnetic atom, the energy along a less that along b is made of +1.65 from spin–orbit coupling in second variation with smearing, +0.00 from removing the smearing and +0.00 from the dipolar fields between the atoms (without a sample's shape). Half the change in each element's spin–orbit energy is W +1.78, Fe −0.16, B +0.00. That splits what two elements cause together equally between them, and would add up to the first part if second order were exact.", "Orbital moments are means over a site's atoms, projected on orthogonalised (Löwdin) atomic orbitals, in second variation, and positive where parallel to the atom's spin.", "The dipolar part is summed over the spin density of the run without spin–orbit coupling. It leaves out each atom's field on itself, taking an atom to be all the points that lie nearest to it.", "In its projected form, r²SCAN sees the spin density only along the direction that is being tested, so a tilt of the spins away from that direction has no exchange field.", "The finest k-mesh has 26,244 points. The directions' energies are summed on it by tetrahedra, which have no smearing but converge more slowly with the k-mesh. The density, the spin and orbital moments and the elements' shares have a Gaussian smearing of 0.1 eV. The PAW data and the cutoff, of 561 eV, are the defaults of the DFT code.", "The remaining notes are on the crystal's structure and ground state.", "The magnetic order is undecided, since the lowest states are too close to rank with confidence."]}, "run_times": {"this_property": ["r²SCAN single point (4 atoms, 972 k-points, spin-polarised): 14 s on 4 vCPUs (Intel Xeon).", "NumPy and SciPy, dipolar sum over the spin density: 1 s on 4 vCPUs (Intel Xeon).", "r²SCAN single point with force-theorem magnetic anisotropy, continued from the converged state, 2 runs (4 atoms, 972 k-points, spin-polarised): 83 s (7,776-point k-mesh for the non-self-consistent bands) and 3.5 min (26,244-point k-mesh for the non-self-consistent bands) on 4 vCPUs (Intel Xeon).", "Together these used 21 vCPU-minutes."]}}